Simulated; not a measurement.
{"formula": "Pa2SbN2", "space_group": "I4/mmm", "property": "magnetic ground state among collinear orders", "method": {"name": "r²SCAN", "program": "dft", "known_error": "On compounds of Ce, Yb and the actinides in our tests, it told rightly whether a magnet has a net moment or is an antiferromagnet in 29 of 41, and gave moments to 30 of 43 that have no magnetic order. Its competing phases and elements may have used any of our builds. Put on one zero, their energies agreed within 0.13 meV per atom in nine of ten, but about one magnetic run in fifty ended in another state."}, "notes": ["The moments are spins alone, and a site's is that within a sphere whose radius is about 0.4 of its atom's shortest bond.", "The values with spin–orbit coupling rest on a further run, with no atom moved and the spins started along c. All the others leave it out.", "The polarisation is averaged over about 0.1 eV.", "Few compounds of Pa have been made, so a missing competing phase is likelier than usual.", "A partly filled 5f shell has several states in r²SCAN, and a calculation can end in one that is up to 0.1 eV per atom above the lowest, with another gap and another ranking of the magnetic orders. In our tests, r²SCAN's volumes for metals with moments on uranium, plutonium or americium ran from 6% too small to 15% too large.", "r²SCAN can give a metal moments that are too large, or that the real one lacks, and can choose the wrong order."], "caution": "Some of these results are doubtful; see the notes after them.", "values": {"magnetic_order": "ferromagnetic", "kind_of_order_is_decided_in_this_method": false, "net_moment_μB_per_formula_unit": 0.99, "magnetisation_T": 0.12, "site_moments_μB": {"Pa": 0.3, "Sb": -0.05}, "spin_polarisation_at_fermi_level_percent": 91, "with_spin_orbit": {"sizes_of_spin_moments_μB": {"Pa": 0.26}, "net_spin_moment_μB_per_formula_unit": 0.91}, "without_it_on_the_same_k_points": {"sizes_of_spin_moments_μB": {"Pa": 0.3}, "net_spin_moment_μB_per_formula_unit": 0.99}, "list_of_orders": [{"order": "parallel spins", "energy_meV_per_magnetic_atom": 0}, {"order": "spins opposed in all of the Pa–Pa pairs at 3.64 Å, none at 3.80 Å and none at 3.93 Å", "energy_meV_per_magnetic_atom": 1.7}, {"order": "spins opposed in half of the Pa–Pa pairs at 3.64 Å, none at 3.80 Å and all at 3.93 Å", "energy_meV_per_magnetic_atom": 2.4}, {"order": "spins opposed in half of the Pa–Pa pairs at 3.64 Å, none at 3.80 Å and half at 3.93 Å", "energy_meV_per_magnetic_atom": 3.2}]}, "structure": {"cell": {"a": 3.933, "c": 12.301}, "sites": [["Pa", "4e", 0, 0, 0.3457], ["Sb", "2a", 0, 0, 0], ["N", "4d", 0, 0.5, 0.25]], "relaxed_in": "r²SCAN", "starting_structure": "a calculated one from the Alexandria database"}, "ground_state": {"method": "r²SCAN", "program": "dft", "energy_above_hull_meV_per_atom": 0}, "notes_on_the_results": {"notes": ["By their coarse meshes of k-points, the list's energies can be several meV off.", "The moments on protactinium are the spins alone, without the orbital moment, which opposes the spin and is usually as large or larger. The real moments on protactinium, and their order, may be quite different, and in many such metals they vanish.", "The magnetic order is undecided, since the lowest states are too close to rank with confidence. One of them has opposed spins and no net moment, and the values are for another.", "This is the lowest state found from ten collinear starts. The list's distances and energies, per Pa, are from rougher runs with fewer k-points, on the structure relaxed from parallel spins. With the full k-points, and relaxed only where that promised a gain, the best other state lies 1.2 meV per Pa higher. The list leaves out further states, from +42 up.", "It isn't a half-metal: the minority spin has a gap of 0.35 eV, but the Fermi level lies 0.10 eV above it. DFT can miss strong correlation in the 5f bands of protactinium, so the real states at the Fermi level may be quite different."]}}